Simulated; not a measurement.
{"material": "amorphous Zr₅₄Ni₂₁Cu₁₇Si₈", "nominal_atomic_percent": {"Cu": 17.0, "Ni": 21.0, "Si": 8.0, "Zr": 54.0}, "how_its_cells_were_made": "The learned potential PET-MAD-S 1.6 cooled 6 melts of about 100 atoms (starting temperature 2100 to 2600 K) at 23 to 28 K/ps, with its pressure corrected to DFT's, to 45% of their starting temperature, and then to 300 K in a few ps. VASP, in r²SCAN at one k-point, without spin, then relaxed each glass's atoms and volume at 0 K. So fast a quench leaves more disorder than a real glass has, and the composition may really crystallise or unmix.", "cell": "Number 4 of 6. One cell's values scatter about the glass's.", "atoms_in_the_cell": {"Cu": 18, "Ni": 22, "Si": 8, "Zr": 56}, "structure": {"method": "A learned potential's quench, relaxed in r²SCAN by VASP.", "cubic_cell_side_angstrom": 12.239, "positions_angstrom": {"Cu": [[1.2, 8.66, 2.39], [10.91, 2.87, 2.26], [6.67, 9.26, 0.12], [1.39, 0.08, 3.46], [6.31, 3.05, 4.69], [4.58, 9.79, 1.64], [10.17, 11.03, 5.76], [6.32, 8.81, 9.88], [8.5, 6.82, 6.55], [4.2, 5.96, 4.91], [0.58, 7.53, 4.59], [8.89, 5.62, 8.63], [4.32, 8.55, 6.23], [0.12, 4.93, 2.04], [2.95, 8.04, 0.98], [3.84, 11.9, 2.97], [11.58, 1.15, 10.61], [6.72, 8.57, 6.05]], "Ni": [[6.4, 11.53, 10.55], [0.81, 5.14, 9.91], [10.55, 7.11, 5.25], [10.38, 5.46, 10.76], [7.23, 4.73, 2.64], [0.98, 2.14, 5.28], [4.03, 8.15, 9.0], [7.94, 11.68, 8.48], [1.04, 7.24, 8.56], [4.71, 3.14, 10.47], [10.89, 11.04, 10.96], [9.51, 4.86, 5.81], [4.03, 0.59, 10.89], [6.25, 4.79, 9.39], [9.49, 0.84, 1.95], [8.9, 1.78, 8.67], [0.11, 9.82, 9.04], [3.66, 11.3, 6.23], [4.91, 6.15, 2.01], [1.7, 1.4, 0.13], [8.88, 0.86, 6.33], [9.95, 2.5, 12.22]], "Si": [[9.94, 7.62, 0.13], [7.04, 9.68, 2.57], [5.77, 1.11, 3.38], [7.83, 10.87, 6.28], [9.19, 5.86, 3.68], [0.51, 1.34, 8.45], [2.48, 4.16, 4.92], [6.18, 1.67, 11.62]], "Zr": [[4.25, 10.28, 11.02], [2.06, 8.28, 10.64], [2.27, 6.21, 2.95], [5.91, 6.77, 7.88], [2.27, 11.07, 1.16], [8.76, 8.78, 4.42], [4.88, 7.22, 11.73], [3.43, 1.43, 4.92], [8.61, 9.9, 10.64], [4.06, 1.76, 1.05], [9.57, 4.93, 1.02], [2.38, 9.68, 4.53], [10.55, 11.74, 8.46], [3.31, 0.88, 7.98], [11.68, 0.32, 0.92], [1.55, 2.7, 2.65], [7.63, 7.15, 1.69], [9.37, 10.17, 1.4], [11.89, 4.66, 4.6], [12.11, 9.45, 0.16], [5.07, 8.05, 3.55], [4.56, 3.81, 6.97], [0.74, 11.91, 6.28], [2.36, 6.59, 6.55], [8.87, 3.06, 4.24], [1.38, 3.73, 7.38], [8.24, 11.99, 3.79], [11.64, 10.37, 3.48], [7.46, 2.38, 1.6], [6.77, 5.75, 4.93], [7.93, 6.75, 10.69], [5.59, 10.49, 7.95], [6.22, 1.49, 9.04], [7.71, 3.7, 7.27], [11.04, 3.45, 9.44], [8.81, 8.88, 7.92], [4.55, 3.9, 3.03], [6.23, 11.79, 1.09], [1.4, 11.66, 10.32], [8.79, 0.55, 11.25], [11.04, 7.42, 2.58], [11.8, 8.95, 6.57], [2.38, 9.64, 7.8], [5.95, 4.54, 0.09], [8.13, 3.53, 10.53], [0.31, 6.47, 12.18], [0.03, 3.44, 12.13], [11.13, 1.03, 4.23], [11.28, 5.86, 7.48], [3.45, 5.41, 9.52], [5.57, 10.75, 4.62], [10.74, 2.58, 6.76], [11.01, 7.88, 9.85], [6.25, 0.94, 6.24], [2.95, 4.74, 0.34], [2.25, 2.6, 10.24]]}}, "density": {"method": "The volume that VASP's r²SCAN gave after the learned potential's quench.", "known_error": "Against 31 measured amorphous metals it was 3% high on average, and its root-mean-square error in a change was 9%.", "g_per_cm3": 7.04}, "resistivity": {"method": "Calculated by the Kubo–Greenwood formula, in r²SCAN without spin, by our plane-wave PAW DFT code, at 500 eV on a shifted 3×3×3 mesh. The formula's delta function is broadened to a half-width of 0.1 eV at 1/e of its height. The conductivity is averaged over the axes. The structure is VASP's relaxed one, with no thermal motion, so the temperature enters only by the Fermi function. Spin–orbit coupling, localisation beyond the cell, and a real sample's impurities, voids and surfaces are left out.", "known_error": "It narrowly missed our bar on 93 measured amorphous metals with under 40% of Mn, Fe and Co. It was about 10% low on average, and the root-mean-square error of the logarithm was 26% (32% among films), against 53% for one constant. By a split made afterwards, the 71 that are based on transition metals give 21% against 28%, with 83% of clearly different pairs in the right order, where our bar is 85%. All ten that measure over 300 µΩ cm came out at 0.4 to 0.7 of that. Only one of the 93 held nitrogen, and none was a boride or phosphide of an early transition metal.", "cautions": ["Some of these results are doubtful; see the notes after them."], "at_300_k_microohm_cm": 191.0, "at_other_broadenings_microohm_cm": {"0.05 eV": 193.0, "0.2 eV": 183.0, "0.4 eV": 174.0}, "notes_on_the_results": {"cautions": ["In this cell, the program found no broadening at which the conductivity is level at 300 K.", "Among the checked alloys that were calculated at 100 to 200 µΩ cm, one constant did as well as this method (22%), so a small difference from another such alloy may not be real."]}}, "density_of_states": {"method": "Our sums over the same levels, in r²SCAN without spin, by our plane-wave PAW DFT code, each broadened by exp(−x²/s²) with s = 0.15 eV, and counting both spins.", "known_error": "It wasn't checked against measurements. A measured Sommerfeld coefficient is larger than the bare one, by the electrons' coupling to vibrations and spins.", "at_the_fermi_level_per_ev_and_atom": 0.84}, "run_times": ["r²SCAN ground state and Kubo–Greenwood sums in our DFT code (104 atoms): 395 s on 16 vCPUs (AMD EPYC)."]}